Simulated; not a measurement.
{"formula": "CaCO3", "space_group": "R-3c", "property": "the elastic constants, and the bulk, shear and Young's moduli", "method": {"name": "small strains, starting from the crystal as relaxed in PBE", "program": "our DFT code", "run_in": "PBE", "as_run": ["Our DFT code strained the relaxed crystal, in PBE."], "by_quantity": ["bulk modulus: PBE, Hill's mean"], "in_general": "The cell is strained slightly along each independent direction, its atoms are relaxed, and the elastic constants are read from the stresses, in the ground state's own method and magnetic order. The moduli are Hill's means for a dense polycrystal at 0 K. They say how a perfect crystal gives at first, and nothing of when it yields or breaks. Our DFT code, VASP or ABINIT gives the forces and stresses, and our own scripts fit the constants to them. Outside our DFT code they also relax the atoms, and they correct VASP's stress for its cutoff."}, "notes": ["Our DFT code strained the relaxed crystal, in PBE."], "structure": {"cell": {"a": 5.043, "c": 17.259}, "sites": [["Ca", "6b", 0, 0, 0], ["C", "6a", 0, 0, 0.25], ["O", "18e", 0.2569, 0, 0.25]], "relaxed_in": "PBE", "starting_structure": "a measured one from the Crystallography Open Database"}, "values": {"bulk_modulus_in_GPa": 74, "shear_modulus_in_GPa": 32, "Young's_modulus_in_GPa": 83}, "notes_on_the_results": {"notes": ["Elastic constants in GPa (atoms relaxed under strains of about 1%, x along a and y in the plane of a and b): C₁₁ = 144, C₁₂ = 56.8, C₁₃ = 51.6, C₃₃ = 82.5, C₄₄ = 31.5, C₁₄ = 16.9.", "A polycrystal, by Hill's mean: bulk modulus 73.6 GPa, shear modulus 31.7 GPa, Young's modulus 83.1 GPa, Poisson's ratio 0.31."]}, "run_times": {"this_calculation": ["Our DFT code, PBE relaxation in a fixed cell for the elastic constants, 2 runs (10 atoms, 196 k-points, 5 steps): 4 to 7 s each on 16 vCPUs (AMD EPYC).", "Our DFT code, PBE relaxation in a fixed cell for the elastic constants, 3 runs (10 atoms, 196 k-points): from 2 s (1 step) to 13 s (5 steps) on 4 vCPUs (AMD EPYC), summing to 28 s.", "Together these used 4.8 vCPU-minutes."]}}